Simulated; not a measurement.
{"formula": "Rb4UPu3Te8", "space_group": "R-3m", "property": "magnetic ground state among collinear orders", "method": {"name": "r²SCAN+rVV10", "program": "dft", "known_error": "On compounds of Ce, Yb and the actinides in our tests, it told rightly whether a magnet has a net moment or is an antiferromagnet in 29 of 41, and gave moments to 30 of 43 that have no magnetic order."}, "notes": ["The moments are spins alone, and a site's is that within a sphere whose radius is about 0.4 of its atom's shortest bond.", "A label such as Te1 counts that element's sites, in the structure's order.", "A partly filled 5f shell has several states in r²SCAN, and a calculation can end in one that is up to 0.1 eV per atom above the lowest, with another gap and another ranking of the magnetic orders. In our tests, r²SCAN's volumes for metals with moments on uranium, plutonium or americium ran from 6% too small to 15% too large.", "The moments on uranium and plutonium are the spins alone, without the orbital moment, which opposes the spin and is usually as large or larger. The real moments on uranium and plutonium, and their order, may be quite different, and in many such metals they vanish. With five 5f electrons plutonium's real moment is about 1 μB at most, and with six it is zero, so a larger spin here doesn't mean a larger real moment.", "The fillings of the 5f orbitals in these states weren't compared, so some of the difference between them may not be a coupling of the spins.", "Spin–orbit coupling, which is left out, splits the 5f bands of uranium and plutonium, and may change the band gap markedly."], "caution": "Some of these results are doubtful; see the notes after them.", "structure": {"cell": {"a": 9.244, "c": 25.104}, "sites": [["Rb", "3a", 0, 0, 0], ["Rb", "9e", 0.5, 0, 0], ["U", "3b", 0, 0, 0.5], ["Pu", "9d", 0.5, 0, 0.5], ["Te", "6c", 0, 0, 0.2344], ["Te", "18h", 0.1664, 0.8336, 0.5683]], "relaxed_in": "r²SCAN+rVV10", "starting_structure": "a calculated one from the Alexandria database"}, "values": {"magnetic_order": "antiferromagnetic", "kind_of_order_is_decided_in_this_method": false, "net_moment_μB_per_formula_unit": 0.0, "site_moments_μB": {"U": [2.74, -2.74], "Pu": [5.02, -5.02], "Te1": [0.09, -0.09], "Te2": [0.07, -0.07]}, "list_of_orders": [{"order": "the ground state's order (spins opposed in none of the Pu–U pairs at 4.61 Å, none of the Pu–Pu pairs at 4.61 Å and half of the Pu–U pairs at 8.80 Å)", "energy_meV_per_magnetic_atom": -5.4}, {"order": "parallel spins", "energy_meV_per_magnetic_atom": 0}, {"order": "spins opposed in 1/3 of the Pu–U pairs at 4.61 Å, 1/3 of the Pu–Pu pairs at 4.61 Å and 1/3 of the Pu–U pairs at 8.80 Å", "energy_meV_per_magnetic_atom": 8.0}, {"order": "Pu opposed to U (spins opposed in all of the Pu–U pairs at 4.61 Å, none of the Pu–Pu pairs at 4.61 Å and all of the Pu–U pairs at 8.80 Å)", "energy_meV_per_magnetic_atom": 16.0}]}, "ground_state": {"method": "r²SCAN+rVV10", "program": "dft", "energy_above_hull_meV_per_atom": 0}, "notes_on_the_results": {"notes": ["Its opposed spins lie so far apart that its lead over parallel ones probably comes from another filling of the orbitals, and not from their coupling, so the kind of order isn't decided.", "By their coarse meshes of k-points, the list's energies can be several meV off.", "Spins are parallel out to 8.01 Å, and opposed in half of the Pu–Pu pairs at 8.78 Å and in half of the Pu–U pairs at 8.78 Å. The spins form (001) layers 8.4 Å apart, two up and two down.", "This is the lowest state found from eight collinear starts. The list's distances and energies, per U or Pu atom, are from rougher runs with fewer k-points, on the structure relaxed from parallel spins. With the two compared states relaxed and with the full k-points, this state lies 56 meV per U or Pu atom below parallel spins. The list leaves out further states, from +14.8 up.", "Its bands and formation energy have no values with spin–orbit coupling, since the further runs for that didn't find the crystal's gap again, even without the coupling.", "The sizes of their spin moments in μB with the coupling, and in brackets without it, are: U 2.56 (2.68), Pu 4.84 (5.03).", "In r²SCAN+rVV10, a gap as narrow as this crystal's is often half the real one, or less."]}}